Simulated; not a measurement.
{"formula": "NbRhPdPt", "space_group": "I-4m2", "property": "plasma frequency and Fermi velocity", "method": {"name": "r²SCAN", "program": "The DFT code and BoltzTraP2 26.3.1", "known_error": "In our tests on 28 metals, its plasma frequencies missed the measured ones by 13% in the median and were mostly too high, most of all in the magnets Fe and FeSn, at 1.7 and 2.6 times the measured."}, "notes": ["BoltzTraP2 interpolated the bands from 725 irreducible k-points. The sums over the Fermi surface are at 300 K, without spin–orbit coupling. The plasma frequency is Drude's, unscreened. All electrons are taken to have one mean free path λ, which isn't calculated. Correlations that make electrons heavier are left out."], "structure": {"cell": {"a": 3.945, "c": 7.788}, "sites": [["Nb", "2a", 0, 0, 0], ["Rh", "2c", 0, 0.5, 0.25], ["Pd", "2b", 0, 0, 0.5], ["Pt", "2d", 0, 0.5, 0.75]], "relaxed_in": "r²SCAN", "starting_structure": "a calculated one from the Alexandria database"}, "values": {"plasma_frequency_eV": 4.7, "rms_fermi_velocity_1e5_m_per_s": 4.16, "resistivity_times_mean_free_path_1e-16_ohm_m2": 11.4, "lowest_plasma_frequency_eV": 4.64, "highest_plasma_frequency_eV": 4.81, "resistivity_times_mean_free_path_along_best_axis_1e-16_ohm_m2": 10.1, "resistivity_times_mean_free_path_along_worst_axis_1e-16_ohm_m2": 12.2}, "ground_state": {"method": "r²SCAN", "program": "dft", "energy_above_hull_meV_per_atom": 32, "magnetic_order": "none"}, "notes_on_the_results": {"notes": ["The plasma frequency is 4.64 eV in the ab plane and 4.81 along c, with a root mean square of 4.70. On their own k-mesh, these sums have 0.74 states per eV and atom at the Fermi level.", "The resistivity times λ is 12.2 × 10⁻¹⁶ Ω m² in the ab plane and 10.1 along c, with a harmonic mean of 11.4."]}, "run_times": {"this_property": ["r²SCAN single point with band energies, 5 runs (4 atoms, 800 k-points): from 13 s (bands at 114 k-points) to 29 s (bands at 725 k-points) on 4 vCPUs (AMD EPYC), summing to 1.7 min.", "BoltzTraP2, band interpolation and Boltzmann transport, 3 runs (4 atoms, 5 bands): from 11 s (114 irreducible k-points) to 16 s (725 irreducible k-points) on 4 vCPUs (Intel Xeon), summing to 39 s.", "Together these used 9.3 vCPU-minutes."]}}